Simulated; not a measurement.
{"material": "Ir(001) on Cu₂O(111) (cuprite structure)", "family": "metal films on oxides and halides", "design": {"metal": "Ir(001)", "substrate": "Cu2O(111)"}, "interface": "Ir(001) on Cu₂O(111) (cuprite structure)", "metal_structure": "fcc", "model": "A clean film on a clean face, at 0 K. It is strained to a common cell with at least six of its atoms to a layer, and never to a smaller one or a multiple of that, even where the two lattices match, so it usually meets the face at many different sites. The work of adhesion is the work to part them, or twice the metal's surface energy if that is less. The contact angle follows from it by the Young–Dupré equation.", "method": "r²SCAN+rVV10 with PAW at 450 eV, in the DFT code. The learned potential PET-MAD searched for the face's reconstruction and the film's placing, and DFT relaxed the lowest that it found, with the ceramic's lower half held and the film's outer layers rigid. There is no dipole correction. Each material's crystal and surface energy, and an insulator's band edges, were calculated once beforehand, and aren't among this design's timed runs.", "check_against_measurements": {"summary": "The work of adhesion was compared with published wetting, mostly read at second hand (Harding 1970, Ogino 1973, Li 1992, Gladkikh 2015, and others). Nearly all is of liquid drops, whose works were divided by 0.78, the median ratio of the liquids' measured tensions to the calculated surface energies. On 46 pairs, changes were 0.73 J/m² off, against 0.84 for predicting none, but changes of substrate alone were no better than predicting none, and Fe, Co and Ni on silica came out about 1 J/m² too low. So the least change is supported only for a change of metal. A single contact angle, fitted to all pairs, does better, at 0.60. Pairs that reacted in the laboratory were left out, though some are allowed here, such as Ti on MgO. The angle was not scored, and the height and the barrier are unchecked. Three pairs that were found later, on Y₂O₃ and BaTiO₃, were missed by 0.4 to 0.6 J/m², and leave those figures nearly as they are. Only 16 of the listed crystals were compared, so the rest are unchecked, as are films of Sb, Bi and compounds.", "properties": {"work of adhesion": {"bar": "missed, with an error in a change of 0.73 J/m² where at most 0.45 was allowed, and 73% of signs right where 80% were needed", "least_change_taken_as_resolved": "0.8 J/m²"}}, "failed": {"a work of adhesion's change between two substrates": "an error in a change of 0.68 J/m², against a bar of 0.45 and 0.60 for predicting no change"}}, "work_of_adhesion_J_per_m2": 2.87, "work_to_part_J_per_m2": 2.87, "work_to_part_before_sides_relax_J_per_m2": 4.1, "work_to_part_by_PET_MAD_J_per_m2": 2.19, "given_back_as_sides_relax_J_per_m2": {"film": 0.04, "ceramic": 1.19}, "contact_angle_degrees": 101, "metal_surface_energy_J_per_m2": 3.55, "ceramic_surface_energy_mean_of_both_faces_J_per_m2": 1.05, "first_layer_above_highest_ceramic_atom_angstrom": 1.76, "first_layer_to_nearest_ceramic_atom": {"Ir–O": {"least_angstrom": 2.1, "mean_angstrom": 3.15, "film_atoms": 13, "film_atoms_near_the_least": 2, "near_means_within_angstrom": 0.35}, "Ir–Cu": {"least_angstrom": 2.46, "mean_angstrom": 2.55, "film_atoms": 13, "film_atoms_near_the_least": 13, "near_means_within_angstrom": 0.35}}, "in_the_top_angstrom_of_a_cell_of_the_bare_face": "1 O and 4 Cu", "area_angstrom2": 92.9, "film_principal_strains": [0.0447, -0.0692], "angle_as_laid_between_film_shortest_in_plane_bond_and_face_shortest_repeat_degrees": 8.9, "k_mesh": [4, 2, 1], "electron_barrier_with_HSE06_edges_eV": 1.19, "ceramic_HSE06_gap_on_its_mesh_eV": 2.07, "barrier_range_over_the_middle_atoms_eV": 0.49, "barrier_definition": "The bulk's HSE06 conduction edge, lined up on the electrostatic potential at the slab's middle atoms, less the slab's r²SCAN+rVV10 Fermi level. The range is the span of those atoms' line-ups. That span is between single sites of a thin, relaxed slab, and isn't the mean's error. In 173 test designs the innermost atoms alone moved the mean by at most about 0.25 eV.", "bulk_HSE06_and_r2SCAN_edges_seconds_on_16_CPUs": 8, "structure_relaxed_by_PET_MAD": {"cell_angstrom": [[5.981, 0.0, 0.0], [2.99, 15.538, 0.0], [0.0, 0.0, 27.059]], "elements": ["O", "O", "O", "Cu", "Cu", "Cu", "Cu", "Cu", "Cu", "Cu", "Cu", "Cu", "Cu", "Cu", "Cu", "O", "O", "O", "O", "O", "O", "Cu", "Cu", "Cu", "Cu", "Cu", "Cu", "Cu", "Cu", "Cu", "Cu", "Cu", "Cu", "O", "O", "O", "O", "O", "O", "Cu", "Cu", "Cu", "Cu", "Cu", "Cu", "Cu", "Cu", "Cu", "Cu", "Cu", "Cu", "O", "O", "O", "O", "O", "O", "Cu", "Cu", "Cu", "Cu", "Cu", "Cu", "Cu", "Cu", "Cu", "Cu", "Cu", "Cu", "O", "O", "O", "Ir", "Ir", "Ir", "Ir", "Ir", "Ir", "Ir", "Ir", "Ir", "Ir", "Ir", "Ir", "Ir", "Ir", "Ir", "Ir", "Ir", "Ir", "Ir", "Ir", "Ir", "Ir", "Ir", "Ir", "Ir", "Ir", "Ir", "Ir", "Ir", "Ir", "Ir", "Ir", "Ir", "Ir", "Ir", "Ir", "Ir", "Ir", "Ir", "Ir", "Ir", "Ir", "Ir", "Ir", "Ir", "Ir", "Ir", "Ir", "Ir", "Ir", "Ir", "Ir"], "positions_angstrom": [[3.434, 15.386, 5.5], [3.434, 5.028, 5.5], [6.424, 10.207, 5.5], [1.068, 3.242, 6.388], [4.058, 8.421, 6.388], [7.048, 13.601, 6.388], [1.82, 0.795, 6.198], [4.81, 5.974, 6.198], [7.8, 11.154, 6.198], [3.418, 3.344, 6.139], [6.408, 8.524, 6.139], [3.418, 13.703, 6.139], [4.92, 0.591, 6.181], [1.93, 5.77, 6.181], [4.92, 10.95, 6.181], [3.425, 1.579, 6.677], [6.415, 6.758, 6.677], [3.425, 11.937, 6.677], [5.958, 3.451, 7.92], [2.968, 8.63, 7.92], [5.958, 13.81, 7.92], [3.154, 1.663, 8.526], [6.145, 6.842, 8.526], [3.154, 12.022, 8.526], [1.445, 4.311, 8.654], [4.435, 9.49, 8.654], [7.426, 14.67, 8.654], [6.007, 1.746, 8.591], [3.017, 6.925, 8.591], [6.007, 12.104, 8.591], [4.501, 4.321, 8.583], [7.491, 9.5, 8.583], [4.501, 14.679, 8.583], [0.0, 0.0, 9.154], [2.99, 5.179, 9.154], [5.98, 10.359, 9.154], [3.033, 1.661, 10.381], [5.944, 6.953, 10.359], [2.919, 12.15, 10.328], [5.822, 0.027, 10.977], [3.161, 5.174, 10.952], [5.744, 10.396, 10.977], [4.566, 2.589, 10.918], [1.446, 7.882, 10.965], [4.45, 12.969, 11.008], [5.905, 15.458, 11.072], [6.002, 5.177, 10.911], [2.945, 10.376, 10.899], [1.516, 2.553, 10.951], [4.426, 7.825, 11.015], [7.391, 12.962, 11.138], [6.051, 3.472, 11.633], [2.927, 8.695, 11.7], [5.862, 13.787, 11.878], [5.601, 0.058, 12.762], [3.369, 5.226, 12.717], [5.475, 10.454, 12.771], [6.081, 3.532, 13.559], [2.788, 9.056, 13.594], [5.606, 13.568, 13.839], [1.177, 0.911, 13.274], [4.964, 6.043, 13.222], [6.874, 11.198, 13.938], [3.461, 3.774, 13.99], [5.921, 8.712, 13.262], [8.273, 14.076, 13.922], [4.512, 1.261, 13.909], [8.414, 6.294, 14.002], [3.858, 11.403, 13.278], [2.676, 1.901, 13.623], [6.478, 6.983, 13.684], [2.248, 12.33, 12.998], [10.935, 11.582, 15.755], [8.488, 10.375, 15.754], [11.875, 9.209, 15.808], [12.542, 15.108, 15.792], [10.051, 13.958, 15.828], [13.461, 12.742, 15.85], [11.652, 17.538, 15.706], [9.109, 16.307, 15.803], [13.214, 21.107, 15.789], [10.593, 19.898, 15.771], [14.188, 18.713, 15.817], [12.327, 23.514, 15.802], [15.714, 22.325, 15.755], [12.674, 10.953, 17.69], [10.145, 9.769, 17.693], [7.602, 8.567, 17.704], [14.277, 14.551, 17.711], [11.749, 13.341, 17.728], [9.217, 12.155, 17.695], [13.335, 16.927, 17.683], [10.84, 15.74, 17.702], [14.941, 20.512, 17.703], [12.406, 19.316, 17.683], [9.922, 18.119, 17.68], [14.042, 22.912, 17.692], [11.484, 21.706, 17.673], [10.936, 11.553, 19.641], [8.406, 10.358, 19.641], [11.856, 9.162, 19.641], [12.546, 15.138, 19.641], [10.016, 13.943, 19.641], [13.466, 12.748, 19.641], [11.626, 17.529, 19.641], [9.096, 16.334, 19.641], [13.236, 21.114, 19.641], [10.706, 19.919, 19.641], [14.156, 18.724, 19.641], [12.316, 23.505, 19.641], [15.767, 22.31, 19.641], [12.661, 10.955, 21.558], [10.131, 9.76, 21.558], [7.601, 8.565, 21.558], [14.271, 14.541, 21.558], [11.741, 13.346, 21.558], [9.211, 12.15, 21.558], [13.351, 16.931, 21.558], [10.821, 15.736, 21.558], [14.961, 20.517, 21.558], [12.431, 19.322, 21.558], [9.901, 18.126, 21.558], [14.041, 22.907, 21.558], [11.511, 21.712, 21.558]]}, "structure_relaxed_by_DFT": {"cell_angstrom": [[5.981, 0.0, 0.0], [2.99, 15.538, 0.0], [0.0, 0.0, 27.059]], "elements": ["O", "O", "O", "Cu", "Cu", "Cu", "Cu", "Cu", "Cu", "Cu", "Cu", "Cu", "Cu", "Cu", "Cu", "O", "O", "O", "O", "O", "O", "Cu", "Cu", "Cu", "Cu", "Cu", "Cu", "Cu", "Cu", "Cu", "Cu", "Cu", "Cu", "O", "O", "O", "O", "O", "O", "Cu", "Cu", "Cu", "Cu", "Cu", "Cu", "Cu", "Cu", "Cu", "Cu", "Cu", "Cu", "O", "O", "O", "O", "O", "O", "Cu", "Cu", "Cu", "Cu", "Cu", "Cu", "Cu", "Cu", "Cu", "Cu", "Cu", "Cu", "O", "O", "O", "Ir", "Ir", "Ir", "Ir", "Ir", "Ir", "Ir", "Ir", "Ir", "Ir", "Ir", "Ir", "Ir", "Ir", "Ir", "Ir", "Ir", "Ir", "Ir", "Ir", "Ir", "Ir", "Ir", "Ir", "Ir", "Ir", "Ir", "Ir", "Ir", "Ir", "Ir", "Ir", "Ir", "Ir", "Ir", "Ir", "Ir", "Ir", "Ir", "Ir", "Ir", "Ir", "Ir", "Ir", "Ir", "Ir", "Ir", "Ir", "Ir", "Ir", "Ir", "Ir"], "positions_angstrom": [[3.434, 15.386, 5.5], [3.434, 5.028, 5.5], [6.424, 10.207, 5.5], [1.068, 3.242, 6.388], [4.058, 8.421, 6.388], [7.048, 13.601, 6.388], [1.82, 0.795, 6.198], [4.81, 5.974, 6.198], [7.8, 11.154, 6.198], [3.418, 3.344, 6.139], [6.408, 8.524, 6.139], [3.418, 13.703, 6.139], [4.92, 0.591, 6.181], [1.93, 5.77, 6.181], [4.92, 10.95, 6.181], [3.425, 1.579, 6.677], [6.415, 6.758, 6.677], [3.425, 11.937, 6.677], [5.958, 3.451, 7.92], [2.968, 8.63, 7.92], [5.958, 13.81, 7.92], [3.154, 1.663, 8.526], [6.145, 6.842, 8.526], [3.154, 12.022, 8.526], [1.445, 4.311, 8.654], [4.435, 9.49, 8.654], [7.426, 14.67, 8.654], [6.007, 1.746, 8.591], [3.017, 6.925, 8.591], [6.007, 12.104, 8.591], [4.501, 4.321, 8.583], [7.491, 9.5, 8.583], [4.501, 14.679, 8.583], [0.0, 0.0, 9.154], [2.99, 5.179, 9.154], [5.98, 10.359, 9.154], [3.073, 1.674, 10.384], [5.941, 6.942, 10.355], [2.879, 12.156, 10.327], [5.811, 0.026, 10.966], [3.134, 5.193, 10.944], [5.724, 10.432, 10.973], [4.583, 2.602, 10.984], [1.443, 7.852, 10.975], [4.399, 12.978, 11.033], [5.9, 15.481, 11.088], [6.047, 5.178, 10.932], [2.906, 10.384, 10.917], [1.564, 2.569, 10.966], [4.44, 7.839, 11.005], [7.352, 12.957, 11.138], [6.091, 3.476, 11.648], [2.924, 8.683, 11.672], [5.826, 13.798, 11.868], [5.559, 0.101, 12.738], [3.409, 5.246, 12.691], [5.359, 10.464, 12.75], [6.228, 3.652, 13.571], [2.787, 9.078, 13.552], [5.579, 13.517, 13.81], [1.166, 0.905, 13.242], [5.0, 6.062, 13.203], [6.814, 11.13, 13.907], [3.454, 3.783, 13.942], [5.888, 8.735, 13.21], [8.226, 14.121, 13.902], [4.504, 1.294, 13.891], [8.442, 6.29, 13.973], [3.745, 11.451, 13.347], [2.667, 1.921, 13.534], [6.522, 7.024, 13.6], [2.129, 12.38, 12.95], [10.927, 11.594, 15.72], [8.472, 10.373, 15.695], [11.848, 9.2, 15.741], [12.522, 15.115, 15.743], [10.048, 13.967, 15.762], [13.442, 12.742, 15.783], [11.636, 17.533, 15.63], [9.11, 16.316, 15.755], [13.227, 21.124, 15.744], [10.597, 19.908, 15.712], [14.169, 18.717, 15.76], [12.316, 23.521, 15.745], [15.727, 22.338, 15.684], [12.671, 10.956, 17.61], [10.145, 9.78, 17.618], [7.581, 8.563, 17.625], [14.278, 14.552, 17.627], [11.742, 13.351, 17.652], [9.194, 12.144, 17.623], [13.312, 16.92, 17.598], [10.825, 15.746, 17.638], [14.935, 20.514, 17.63], [12.397, 19.315, 17.604], [9.923, 18.135, 17.601], [14.039, 22.921, 17.608], [11.477, 21.707, 17.597], [10.93, 11.556, 19.58], [8.399, 10.36, 19.58], [11.85, 9.165, 19.58], [12.54, 15.141, 19.58], [10.01, 13.946, 19.58], [13.46, 12.751, 19.58], [11.62, 17.532, 19.58], [9.09, 16.337, 19.58], [13.23, 21.118, 19.58], [10.7, 19.922, 19.58], [14.15, 18.727, 19.58], [12.31, 23.508, 19.58], [15.76, 22.313, 19.58], [12.655, 10.958, 21.497], [10.124, 9.763, 21.497], [7.594, 8.568, 21.497], [14.265, 14.544, 21.497], [11.735, 13.349, 21.497], [9.204, 12.153, 21.497], [13.345, 16.934, 21.497], [10.815, 15.739, 21.497], [14.955, 20.52, 21.497], [12.425, 19.325, 21.497], [9.894, 18.129, 21.497], [14.035, 22.91, 21.497], [11.505, 21.715, 21.497]]}, "notes_on_the_results": {"warnings": ["The ceramic itself would cleave for less than the work of adhesion, at 2.10 J/m²."]}, "run_times": ["search of a film's placings with PET-MAD (124 atoms): 155 s on 16 vCPUs (AMD EPYC).", "r²SCAN+rVV10 relaxation of a slab, 6 runs (52 to 124 atoms): 35 to 1,011 s each on 16 vCPUs (AMD EPYC).", "r²SCAN+rVV10 levels of a slab (124 atoms): 128 s on 16 vCPUs (AMD EPYC)."]}